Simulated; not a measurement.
{"formula": "Na2Ca3B5O8(SO4)2(OH)2Cl", "space_group": "C2/c", "property": "point defect", "of": {"defect": "O on Cl's site"}, "method": {"name": "r²SCAN supercell at one k-point, searched from several starting structures in PBEsol, corrected for its size, and set against HSE06's band edges", "program": "VASP 6.6.1, with our DFT code for the band edges and the permittivity, and pydefect 0.10.1 for the correction"}, "notes": ["Charges from +1 to −1 were calculated, in a supercell of 198 atoms whose images lie 10.1 Å apart. There, at one mean-value k-point, away from Γ, VASP relaxed eleven defect structures with PBEsol, and then, with r²SCAN, the best at each charge that the defect held. A relaxation stops, often at its first step in the second functional, once it is predicted to gain under 4 meV more in the first or 8 meV in the second, and that gain is counted. One that runs out of steps may have up to 50 meV left. The size correction (after Kumagai and Oba) uses a static permittivity of 6.8 to 7.9 by axis.", "Each charge's spin was chosen at a k-point that splits degenerate levels, and in PBEsol unless another came close there, so a higher one may be the true one. Only the nearest neighbours are listed, so longer bonds may be left out.", "The remaining notes are on the crystal's structure and ground state.", "The gap in r²SCAN is typically 20 to 30% too narrow, by our tests."], "caution": "Some of these results are doubtful; see the notes after them.", "values": {"stable_charges": null, "transition_levels": null, "formation_energy_with_fermi_level_at_valence_band_top_eV": null, "formation_energy_with_fermi_level_in_mid_gap_eV": null}, "structure": {"cell": {"a": 10.088, "b": 7.825, "c": 18.704, "beta": 92.82}, "sites": [["Na", "8f", 0.157, 0.2775, 0.0764], ["Ca", "4e", 0, 0.3928, 0.25], ["Ca", "8f", 0.0879, 0.2595, 0.5975], ["H", "8f", 0.1523, 0.0551, 0.423], ["B", "4e", 0, 0.8067, 0.25], ["B", "8f", 0.1658, 0.0137, 0.8175], ["B", "8f", 0.2397, 0.2694, 0.7496], ["S", "8f", 0.1376, 0.477, 0.4223], ["Cl", "4a", 0, 0, 0], ["O", "8f", 0.0128, 0.4548, 0.3759], ["O", "8f", 0.0397, 0.1017, 0.8151], ["O", "8f", 0.1105, 0.3114, 0.7297], ["O", "8f", 0.1352, 0.345, 0.9499], ["O", "8f", 0.1383, 0.3542, 0.4809], ["O", "8f", 0.154, 0.1425, 0.2725], ["O", "8f", 0.22, 0.0338, 0.3891], ["O", "8f", 0.2291, 0.3709, 0.2096], ["O", "8f", 0.2471, 0.0446, 0.6223]], "relaxed_in": "r²SCAN", "starting_structure": "a calculated one from the Materials Project"}, "ground_state": {"method": "r²SCAN", "program": "our DFT code", "energy_above_hull_meV_per_atom": 0, "magnetic_order": "none"}, "notes_on_the_results": {"notes": ["The band edges are HSE06's, by our DFT code, 7.5 eV apart. Aligned by the mean electrostatic potential, HSE06's valence-band top lies 0.85 eV below r²SCAN's, and its conduction-band bottom 0.30 eV above r²SCAN's, whose gap is 6.36 eV with the supercell's settings. Unless it is said below, a deep level stays put while those edges move, so its depth changes by that edge's shift.", "The defect's levels aren't settled, since at a charge of +1 and 0 a run didn't finish or didn't settle.", "The study goes on without counting those runs of the defect, so none of the numbers below is settled. As the Fermi level rises through the gap, the defect's charge goes from +1 to 0, then −1. (+1/0) lies 0.91 eV above the valence-band top and 6.60 eV below the conduction-band bottom. (0/−1) lies 2.91 eV above the valence-band top and 4.60 eV below the conduction-band bottom. A missing state could only deepen the acceptor level.", "At a charge of −1, it has 2 H at 1.86 to 2.02 Å, 2 Ca at 2.20 Å and 1 Na at 2.57 Å, where Cl had 2 H at 2.20 Å, 2 Ca at 2.84 Å and 2 Na at 3.01 Å (of which 1 Na is now 3.21 Å away). At a charge of 0, with one unpaired electron and 96% of the atoms' spin on one O, it has 2 H at 1.89 to 2.21 Å, 2 Ca at 2.58 Å and 2 Na at 3.14 Å, where Cl had 2 H at 2.20 Å, 2 Ca at 2.84 Å and 2 Na at 3.01 Å. At a charge of +1, with two unpaired electrons and 69% of the atoms' spin on one O, it has 2 H at 2.01 to 2.36 Å, 2 Ca at 2.78 to 2.82 Å and 2 Na at 3.20 Å, where Cl had 2 H at 2.20 Å, 2 Ca at 2.84 Å and 2 Na at 3.01 Å.", "Formation energy, not settled: 1.34 eV with the Fermi level in mid-gap (1.28 eV at the valence-band top and −2.42 eV at the conduction-band bottom), under the conditions of growth that favour the defect most, with chemical potentials, counted from the elements at 0 K, of −1.10 eV for O and −1.34 eV for Cl, in equilibrium with O₂ gas at 1000 K and 1 bar, solid NaCl from the Materials Project, solid CaSO₄ from the Materials Project, solid CaB₃O₅(OH) from the Materials Project, solid CaB₃O₄(OH)₃ from the Materials Project and solid Na₂Ca(SO₄)₂ from the Materials Project. Under the conditions that favour it least, it costs 0.52 eV more. Where the energy is below zero, the defect would form until it had moved the Fermi level.", "At a charge of 0 the defect can capture an electron from the conduction-band bottom, which frees 4.60 eV. Its luminescence isn't settled, since its levels aren't, so these numbers are only for information. The atoms then move, by 4.9 amu^½ Å in mass-weighted distance, and give 1.87 eV to phonons, so the emission peaks at 2.73 eV. Of that relaxation, 0.37 eV is the correction for the cell's size, mostly for the ions' polarisation beyond it. The motion and its forces are only those within the cell. By the forces that set off that motion, the phonons' mean energy is 85 meV, and so the Huang–Rhys factor is 22. That makes the band 0.94 eV wide at half its height in the cold, and 0.98 eV at 300 K. The two states' parabolas cross 0.99 eV up, which is the classical barrier to capture without light. Any error in HSE06's gap passes into these energies.", "At a charge of +1 and 0 at least one starting structure didn't settle, or rearranged the whole cell, and is left out."], "on_the_method": {"known_error": "This sort of defect wasn't checked systematically, but donors' levels deeper than 0.1 eV were 0.4 eV from measured ones on average, and anion vacancies' 0.6 eV; formation energies were 0.5 eV off for Schottky and Frenkel pairs, nearly all in halides, and a like calculation of neutral oxygen vacancies was 0.8 eV off."}}, "run_times": {"this_property": ["Our DFT code, r²SCAN single point (66 atoms, 16 k-points): 10 s on 16 vCPUs (AMD EPYC).", "Our DFT code, HSE06 single point with band energies (66 atoms, 9 k-points, bands at 1 k-point): 3.3 min on 16 vCPUs (AMD EPYC).", "Our DFT code, r²SCAN single point with band energies (66 atoms, 30 k-points, bands at 4 k-points): 13 s on 16 vCPUs (AMD EPYC).", "Our DFT code, r²SCAN DFPT Γ-point phonons, permittivity and Born charges with their ground state (66 atoms, 16 k-points, further k-points of its own for the field's response): 4.1 min on 16 vCPUs (AMD EPYC).", "pydefect, finite-size charge corrections, 10 runs: 2 to 5 s each on 4 vCPUs (AMD EPYC), summing to 30 s.", "Its runs, timed or not, include those on the perfect crystal, and any on an element, but not those behind its hull of competing phases."]}}